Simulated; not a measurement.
{"formula": "SrMg2AuGe", "space_group": "I4mm", "property": "Mössbauer parameters", "of": {"nucleus": "197Au"}, "method": {"name": "r²SCAN", "program": "dft", "known_error": "Those of linear gold(I) were 11 to 38% too small, and those of square-planar gold(III) up to 1.9 mm/s off, most of all where the measured one is near zero."}, "notes": ["Spin–orbit coupling is left out, which can move the gradients at and beside Au. In our tests it moved some heavy elements' by next to nothing, and Bi's in Bi₂Se₃ by over half.", "The line was fitted to shifts from −1.47 to +2.45 mm/s, so one outside that range may be further off."], "structure": {"cell": {"a": 4.454, "c": 11.754}, "sites": [["Sr", "2a", 0, 0, 0], ["Mg", "4b", 0, 0.5, 0.2413], ["Au", "2a", 0, 0, 0.3813], ["Ge", "2a", 0, 0, 0.6035]], "relaxed_in": "r²SCAN", "starting_structure": "a calculated one from the Open Quantum Materials Database"}, "values": {"sites": {"Au": {"isomer_shift_mm_per_s": null, "quadrupole_splitting_mm_per_s": -2.22, "Vzz_1e21_V_per_m2": -20.9, "asymmetry": 0, "Vzz_axis": "along c (towards a neighbouring Ge)"}}}, "ground_state": {"method": "r²SCAN", "program": "dft", "energy_above_hull_meV_per_atom": 8, "magnetic_order": "none"}, "notes_on_the_results": {"notes": ["The parameters are for atoms at rest. Velocities are for the γ ray of 77.3 keV. The splitting has the sign of eQVzz, for the ground level's tabulated quadrupole moment Q of +547 mb (Stone, IAEA, INDC(NDS)-0833, 2021).", "At Au the isomer shift comes out as +5.36 mm/s.", "By Löwdin's projections in the DFT code, Au's d orbitals hold 9.75 electrons, and dxy + dx²−y² − (dxz + dyz)/2 − dz² is +0.04, with z along the axis of Vzz. These counts move charge from anions to cations, so they compare only between sites with like neighbours, and to about 0.03 electron. A positive imbalance makes Vzz more positive, but uneven p orbitals, which aren't counted, often outweigh it.", "The isomer shift is against a source in Pt, from the density at the nucleus by a straight line that is fitted to the measured shifts of 12 sites. It misses those by nearly a fifth of their range, so the shift isn't given as a value."]}, "run_times": {"this_property": ["r²SCAN single point with electric field gradients (5 atoms, 3,888 k-points): 60 s on 4 vCPUs (Intel Xeon).", "r²SCAN single point with electric field gradients on a coarser k-mesh as a check (5 atoms, 1,600 k-points): 23 s on 4 vCPUs (Intel Xeon).", "r²SCAN single point (5 atoms, 864 k-points): 22 s on 4 vCPUs (AMD EPYC).", "Together these used 7.0 vCPU-minutes."]}}